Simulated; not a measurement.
{"formula": "SmOF", "space_group": "R-3m", "property": "lattice thermal conductivity", "of": {"temperature_K": 600}, "method": {"name": "the phonons' Boltzmann equation with three-phonon, four-phonon and isotope scattering, and wave-like tunnelling between branches, on forces from r²SCAN", "program": "Our DFT code, phono3py 4.13 and FourPhonon 1.3, with our own scripts for the force constants", "known_error": "In our test of r²SCAN near 300 K on 7 crystals with such strongly damped phonons, it was typically a factor of 1.4 from the measured value, and mostly too low."}, "notes": ["The crystal is taken as perfectly ordered, and any mixing of its elements on one kind of site, as in a solid solution, would usually lower the conductivity, and greatly if their masses differ widely.", "The conductivity is a mean over directions, for the perfect lattice as it is at 0 K, whether or not that survives to this temperature.", "The force constants were fitted to the forces in 124 randomly displaced supercells, with Born charges found by perturbation theory in our DFT code with r²SCAN.", "The strongest bonds set the cubic forces' share, which says little of a loosely held atom.", "The carriers' medians are weighted by the heat that each mode carries, and that of the free path needn't be the product of the other two. These medians follow whichever modes still carry the heat, so more scattering can raise them.", "Branches are counted from the lowest at each wavevector.", "The phonons' mesh has 2,025 wavevectors, and a listed mode's share of the heat is that of all its equivalent wavevectors together. The modes nearest Γ also stand for the longer waves that the mesh misses, so their shares, and those of the lowest frequencies, depend on the mesh.", "Tunnelling between branches is in the conductivity, and is left out of the shares of the heat and of the medians.", "The grains' walls are taken to scatter every phonon. The values by axis within one grain have the bulk crystal's tunnelling.", "The 4f levels of Sm, which scatter phonons and hold heat in a real crystal, are left out.", "Wavevectors q are in the reciprocal axes of the conventional cell.", "Our tests of these vibrations against measurement had no crystal with a partly filled 4f shell in the core.", "The remaining notes are on the crystal's structure and ground state.", "Sm is calculated as trivalent, with its 4f electrons held in the core, so their moment and levels are left out. Its PAW file is pslibrary's, regenerated with an added f projector that was set by agreement with VASP.", "Sm's empty 4f level may really lie below the conduction band, and narrow the gap.", "The gap in r²SCAN is usually too narrow, unless a real 4f level lies inside it."], "caution": "Some of these results are doubtful; see the notes after them.", "structure": {"cell": {"a": 3.898, "c": 19.401}, "sites": [["Sm", "6c", 0, 0, 0.2419], ["O", "6c", 0, 0, 0.1215], ["F", "6c", 0, 0, 0.3697]], "relaxed_in": "r²SCAN", "starting_structure": "a calculated one from the Materials Project"}, "values": {"conductivity_W_per_m_K": 3.7, "conductivity_by_axis_W_per_m_K": {"a": 4.2, "b": 4.2, "c": 2.8}, "isotopically_pure_conductivity_W_per_m_K": 3.8, "conductivity_in_100_nm_grains_W_per_m_K": 2.9, "conductivity_by_axis_within_one_100_nm_grain_W_per_m_K": {"a": 3.3, "b": 3.3, "c": 2.2}, "frequency_below_which_heat_is_carried_in_100_nm_grains_cm-1": {"50%": 88, "90%": 230}, "percent_of_heat_by_the_lowest_three_branches_in_100_nm_grains": 65, "lattice_thermal_diffusivity_mm2_per_s": 1.3, "isochoric_heat_capacity_MJ_per_m3_K": 2.79, "heat_carriers": {"median_free_path_nm": 12, "median_speed_km_per_s": 2.9, "median_lifetime_ps": 4.2, "percent_of_heat_capacity_that_carries_half_the_heat": 1.2}, "frequency_below_which_heat_is_carried_cm-1": {"50%": 69, "90%": 191}, "percent_of_heat_by_frequency_cm-1": {"0 to 50": 37, "50 to 100": 29, "100 to 150": 18, "150 to 200": 8, "200 to 250": 2, "250 to 300": 2, "300 to 350": 2, "over 350": 4}, "percent_of_heat_by_branch": {"1": 23, "2": 26, "3": 23, "4": 8, "5": 8, "6": 2, "7 to 18": 9}, "modes_that_carry_the_most_heat": [{"branch": 3, "at": "q = (1/15, 0, 0)", "equivalent_wavevectors": 6, "frequency_cm-1": 37, "speed_km_per_s": 5.6, "lifetime_ps": 27, "percent_of_heat": 6.9}, {"branch": 1, "at": "q = (1/15, 0, 0)", "equivalent_wavevectors": 6, "frequency_cm-1": 20, "speed_km_per_s": 3.0, "lifetime_ps": 55, "percent_of_heat": 4.0}, {"branch": 2, "at": "q = (1/15, 0, 0)", "equivalent_wavevectors": 6, "frequency_cm-1": 21, "speed_km_per_s": 3.2, "lifetime_ps": 33, "percent_of_heat": 2.8}, {"branch": 3, "at": "q = (1/15, 0, 1/3)", "equivalent_wavevectors": 6, "frequency_cm-1": 51, "speed_km_per_s": 5.6, "lifetime_ps": 11, "percent_of_heat": 2.3}, {"branch": 2, "at": "q = (0, 1/15, 1/3)", "equivalent_wavevectors": 6, "frequency_cm-1": 29, "speed_km_per_s": 3.2, "lifetime_ps": 30, "percent_of_heat": 2.0}, {"branch": 1, "at": "q = (0, 1/15, 1/3)", "equivalent_wavevectors": 6, "frequency_cm-1": 26, "speed_km_per_s": 3.1, "lifetime_ps": 28, "percent_of_heat": 1.8}, {"branch": 2, "at": "q = (1/15, 0, 1/3)", "equivalent_wavevectors": 6, "frequency_cm-1": 25, "speed_km_per_s": 2.9, "lifetime_ps": 28, "percent_of_heat": 1.5}, {"branch": 2, "at": "q = (1/15, 1/15, 1/3)", "equivalent_wavevectors": 12, "frequency_cm-1": 40, "speed_km_per_s": 3.2, "lifetime_ps": 13, "percent_of_heat": 1.5}], "heat_capacity_weighted_anharmonic_linewidth_percent_of_frequency": 5.1, "cubic_forces_at_classical_thermal_displacements_percent_of_harmonic": 22, "four_phonon_percent_of_heat_carrying_phonons_scattering": 10, "tunnelling_percent_of_conductivity": 10}, "ground_state": {"method": "r²SCAN", "program": "our DFT code", "energy_above_hull_meV_per_atom": 0, "magnetic_order_without_4f_moments": "none"}, "notes_on_the_results": {"notes": ["The conductivity would be 10% higher without four-phonon scattering, and unchanged in the relaxation-time approximation.", "Our own correction for the longest sound waves, which phono3py's mesh samples poorly, gives 10% of the conductivity.", "Tunnelling isn't calculated again for the mean values without four-phonon scattering, with one isotope of each element and in grains, but is held at 0.39 W/(m K).", "By the fitted force constants, the lowest optical mode at Γ is 104 cm⁻¹, moving the atoms mostly perpendicular to c, with 96% of its kinetic energy on Sm; and the lowest mode of the waves that double the cell, at q = (0, 0, 3/2), is 59 cm⁻¹, moving the atoms mostly perpendicular to c, with 90% of its kinetic energy on Sm.", "At 600 K its phonons are strongly damped. Heat then also shifts their frequencies, which is left out, and can change the value by a third or more.", "A separate calculation of its harmonic spectrum, by frozen waves, found no imaginary mode at its own wavevectors."]}, "run_times": {"this_property": ["Drawing of randomly displaced supercells: 1 s on 4 vCPUs (Intel Xeon).", "Our DFT code, r²SCAN single point, 128 runs: from 6 s (18 atoms, 2×2×2 k-mesh) to 21 s (30 atoms, 15 k-points) on 4 vCPUs (AMD EPYC), summing to 25 min.", "Our DFT code, r²SCAN DFPT permittivity and Born charges with their ground state (6 atoms, 108 k-points): 32 s on 4 vCPUs (AMD EPYC).", "phono3py and FourPhonon, phonon Boltzmann transport with three-phonon scattering and randomly sampled four-phonon processes, after a fit of force constants to given forces (6 atoms, 2,025 three-phonon q-points): 2.4 min on 16 vCPUs (AMD EPYC).", "Together these used 2.4 vCPU-hours."]}}